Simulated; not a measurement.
{"formula": "AuScO2", "space_group": "P6_3/mmc", "property": "spin–orbit splittings at the band edges", "method": {"name": "r²SCAN with spin–orbit coupling", "program": "dft", "known_error": "In our tests on 11 semiconductors with no atom heavier than tellurium, r²SCAN's split-off energies were typically 5% under the measured ones (in Carrier and Wei, arXiv:cond-mat/0403409), while its gaps are usually too narrow, and its spin splittings have had only one test against measurement (Sakano et al., arXiv:1205.3005)."}, "notes": ["The bands, and so the gap, were made self-consistent with spin–orbit coupling, with no atom moved.", "The crystal has an inversion, which with time reversal keeps every level twofold, so no band's spins are split.", "The remaining notes are on the crystal's structure and ground state.", "In our tests on compounds of Rh, Ir, Pd, Pt or Au with oxygen or a halogen, the gap in r²SCAN was typically 30 to 50% narrower than HSE06's, which may itself be too wide.", "With spin–orbit coupling a gap in r²SCAN is usually too narrow, so it needn't be nearer the real one than the gap without."], "structure": {"cell": {"a": 3.236, "c": 12.168}, "sites": [["Au", "2c", "1/3", "2/3", 0.25], ["Sc", "2a", 0, 0, 0], ["O", "4f", "1/3", "2/3", 0.082]], "relaxed_in": "r²SCAN", "starting_structure": "a calculated one from the Materials Project"}, "values": {"r²SCAN_gap_without_the_coupling_eV": 2.24, "r²SCAN_gap_with_the_coupling_eV": 2.11, "valence_top_at": "M", "conduction_bottom_at": "Γ", "valence_spin_splitting_meV": 0, "valence_spin_splitting_coefficient_α_eV_Å": 0, "conduction_spin_splitting_meV": 0, "conduction_spin_splitting_coefficient_α_eV_Å": 0}, "ground_state": {"method": "r²SCAN", "program": "dft", "energy_above_hull_meV_per_atom": 17, "magnetic_order": "none"}, "notes_on_the_results": {"notes": ["Without the coupling, neither edge is a threefold level that lies clear of the other bands, so no split-off energy is given."]}, "run_times": {"this_property": ["r²SCAN+SOC single point with band energies (8 atoms, 98 k-points, with a search for the band edges over many further k-points): 6 s on 16 vCPUs (AMD EPYC)."]}}